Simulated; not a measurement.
{"material": "amorphous SiO₂/largely crystalline HfO₂ with an oxide layer of 75% Ga and 25% Sc", "family": "dipole layers between amorphous silica and largely crystalline hafnia", "design": {"dopant": "Sc", "codopant": "Ga", "share": 75}, "added_cations_1e14_per_cm2": {"Ga": 5.44, "Sc": 1.81}, "method": "Learned potentials made this structure. NEP89 quenched the two films, and PET-MAD relaxed them, and then, with every mass set to 25 u, melted the middle of the stack at 5000 K, held it at 3200 K for 4.5 ps, cooled it to 1400 K in 9 ps and then to 100 K, and relaxed it. r²SCAN at 500 eV (PAW, Γ point, dipole correction) then relaxed it for up to 12 steps, towards 0.12 eV/Å. Atoms tagged 0 stayed where the potentials put them, and those tagged 2 moved as one body. The undoped stacks' and crystalline oxides' values were calculated beforehand in the DFT code, with the same PAW files. A threshold shift is the vacuum step of a blank, which is the same stack with a layer of HfO₂, less this stack's.", "check_against_measurements": "This method missed its check: for six elements, differences between mean shifts were 0.32 V off, where 0.25 was allowed and predicting no change gives 0.44. That supports a large change's direction, and not its size. The other quantities are unchecked. No measured shift was compared for Ga. Measured with Sc alone, in other stacks: −0.05 V for a whole film of its oxide, with fixed charge taken out (Adachi et al., ECS Transactions 11(4), 157, 2007).", "limits": "There is no silicon channel, gate metal or fixed charge, and the layer was put at the interface by hand. The potentials have no explicit long-range electrostatics. PET-MAD's energies favour large dipoles more than r²SCAN's do, so it probably exaggerates differences between layers. The slab's free faces can set its gap. The melt's height is fixed by an assumed volume for each oxide, which the added thickness mostly repeats.", "note": "This is one small glass. Its step scatters from glass to glass by 0.6 to 1.2 V, depending on the layer, so only the mean of many is a prediction. A state's shares are as the DFT code divides it among the atoms, and another division would give other shares.", "zero_of_the_shifts": "The blank only adds HfO₂ to HfO₂, which should shift nothing, yet its vacuum step lies 0.26 ± 0.05 V from that of the stack with no layer, for an unknown cause. So the zero of these shifts is unsure by about that much, and those from the blank were mostly more negative than the measured ones.", "threshold_shift_of_all_cells_V": {"mean": 0.043, "standard_error": 0.068, "cells": 127, "mean_from_the_stack_with_no_layer": 0.308}, "r2SCAN": {"vacuum_step_hafnia_less_silica_eV": -1.779, "slab_gap_eV": 3.888, "highest_filled_state_shares": {"O": 0.95, "Si": 0.03, "Hf": 0.0, "Sc": 0.01, "Ga": 0.0}, "lowest_empty_state_shares": {"O": 0.42, "Si": 0.0, "Hf": 0.53, "Sc": 0.01, "Ga": 0.03}, "threshold_shift_V": 0.103, "largest_force_left_eV_per_angstrom": 0.117, "dopants": {"Ga": {"effective_coordination_number": 4.21, "oxygen_bond_angstrom": 1.866, "share_of_its_oxygens_on_Si": 0.3, "share_of_its_oxygens_on_Hf": 0.75}, "Sc": {"effective_coordination_number": 4.39, "oxygen_bond_angstrom": 2.039, "share_of_its_oxygens_on_Si": 0.5, "share_of_its_oxygens_on_Hf": 0.6}}, "Si_O_Si_bridges": 42, "oxygens_on_one_Si": 12, "O_O_bonds": 0}, "structure_from_the_learned_potentials": {"cell_angstrom": [10.5, 10.5, 29.0], "elements": "O O O O Si O O Si Si Si O O Si O O O O Si Si O O O O O Si Si O Si O O O O O Si Si Si O Si Si Si Si O O O O O O Si O O O O O O O O O O Si Si Si O O Si O O Si O O O Si O O O Hf O O Hf O O O Hf O O Hf O Hf Hf O O O O Hf Hf Hf O O O Hf Hf O O O O O O O Hf Hf Hf Hf O O Hf Hf O O O O Hf O O Hf Hf O Hf O Hf O O O Hf O O O O O O Hf O O O O O O Sc O O O O O Sc O Ga O O Ga Ga Ga O O O Ga Ga", "tags": "01001011111001110110111010011010100000000111001001101010000100000110111021211212122221222112111221122222221111111222111112112112121212122222121111111111111111111111", "positions_angstrom": [[6.782, 2.084, 7.621], [8.433, 8.564, 10.928], [2.41, 1.189, 8.419], [6.141, 0.869, 5.382], [7.295, 7.02, 14.088], [6.708, 7.78, 6.65], [1.625, 6.004, 10.556], [10.292, 0.977, 11.653], [0.259, 5.394, 9.891], [6.93, 5.392, 11.624], [0.689, 8.396, 15.066], [4.824, 8.987, 5.503], [7.979, 6.825, 7.068], [3.55, 3.625, 13.025], [4.639, 6.246, 9.901], [8.836, 7.501, 13.763], [10.348, 5.186, 8.304], [2.318, 0.442, 9.867], [8.426, 7.284, 9.969], [9.706, 1.882, 8.024], [1.239, 1.048, 10.91], [5.65, 4.514, 11.851], [9.706, 6.461, 10.451], [5.014, 4.557, 7.819], [5.189, 0.559, 11.152], [10.426, 5.354, 6.688], [1.465, 5.712, 6.236], [9.614, 3.841, 12.168], [2.065, 9.365, 9.496], [2.702, 5.34, 8.514], [0.008, 4.084, 10.838], [10.083, 3.88, 6.132], [5.171, 1.891, 12.102], [9.359, 0.531, 8.858], [7.016, 2.098, 6.009], [4.957, 0.007, 6.11], [5.346, 5.989, 5.56], [6.513, 0.741, 8.479], [1.21, 9.049, 8.142], [5.143, 7.518, 6.17], [9.977, 2.309, 6.478], [7.17, 6.268, 10.271], [9.564, 5.527, 15.93], [9.741, 4.666, 13.629], [9.336, 6.486, 6.193], [7.905, 10.429, 8.497], [3.691, 0.523, 10.6], [2.366, 6.455, 7.387], [0.948, 1.643, 6.143], [5.527, 9.558, 11.596], [6.145, 1.104, 9.967], [7.331, 5.355, 7.258], [6.582, 6.729, 12.607], [8.602, 1.874, 5.669], [3.967, 3.644, 10.223], [1.222, 7.476, 7.932], [6.362, 3.542, 5.609], [3.753, 7.246, 7.033], [2.174, 0.802, 6.823], [1.891, 6.652, 12.012], [5.979, 4.816, 6.538], [10.334, 9.829, 8.417], [5.356, 10.391, 7.708], [4.13, 4.898, 9.135], [1.809, 9.721, 6.795], [7.339, 5.486, 14.663], [4.522, 3.361, 11.772], [3.577, 0.885, 6.002], [9.269, 0.907, 10.409], [1.738, 5.57, 13.255], [8.655, 4.572, 14.95], [8.545, 7.534, 8.388], [7.721, 5.64, 21.792], [0.704, 5.2, 18.255], [2.469, 6.759, 22.088], [2.551, 7.008, 19.984], [8.12, 4.342, 11.82], [9.471, 1.508, 22.09], [9.582, 7.388, 19.689], [7.718, 8.166, 21.6], [5.763, 4.208, 19.423], [4.219, 4.176, 23.188], [4.211, 2.919, 21.605], [5.969, 8.132, 23.551], [2.468, 1.51, 22.09], [7.988, 9.966, 18.491], [5.971, 6.758, 22.083], [4.218, 9.425, 23.186], [2.472, 5.325, 23.618], [9.319, 1.773, 19.86], [9.37, 4.342, 19.686], [0.716, 8.166, 21.602], [7.634, 8.324, 19.506], [2.235, 8.962, 16.048], [4.188, 2.87, 19.535], [5.972, 5.324, 23.612], [0.717, 2.916, 21.607], [5.867, 9.447, 19.777], [0.301, 6.579, 14.468], [5.97, 1.508, 22.088], [9.47, 2.88, 23.56], [2.467, 8.132, 23.558], [5.969, 0.072, 23.615], [2.47, 0.074, 23.616], [4.219, 0.393, 21.796], [7.719, 2.916, 21.604], [7.347, 1.93, 17.853], [6.11, 5.764, 18.216], [5.938, 0.387, 18.286], [0.782, 3.526, 19.505], [4.244, 8.242, 19.342], [7.68, 4.524, 17.808], [3.271, 7.424, 12.114], [0.719, 9.421, 23.187], [7.72, 9.42, 23.185], [9.47, 0.071, 23.616], [1.313, 2.855, 15.047], [2.751, 9.575, 19.449], [4.343, 6.659, 17.898], [7.689, 3.154, 19.425], [1.829, 7.74, 17.623], [7.72, 0.391, 21.798], [2.628, 4.215, 14.675], [2.573, 5.649, 17.582], [9.468, 8.129, 23.554], [1.017, 8.273, 19.453], [2.779, 4.252, 19.167], [7.721, 4.174, 23.185], [6.011, 6.909, 19.919], [9.468, 5.323, 23.614], [9.896, 2.303, 12.52], [0.72, 4.173, 23.191], [2.36, 1.852, 20.034], [5.968, 2.884, 23.556], [1.922, 0.316, 16.666], [0.72, 0.39, 21.797], [0.721, 5.638, 21.798], [2.468, 2.883, 23.562], [9.471, 6.757, 22.085], [4.211, 8.168, 21.602], [6.016, 1.718, 19.984], [4.218, 5.642, 21.797], [0.859, 2.245, 18.016], [7.61, 7.09, 17.926], [3.632, 4.363, 16.405], [4.97, 7.646, 11.276], [9.536, 0.933, 16.539], [6.414, 0.352, 16.099], [8.251, 3.057, 15.164], [6.515, 8.004, 15.028], [0.419, 10.087, 18.838], [9.278, 5.724, 18.094], [3.807, 9.046, 14.943], [9.568, 8.591, 12.35], [4.116, 1.386, 18.191], [10.132, 10.255, 12.673], [2.186, 0.652, 18.564], [0.71, 1.7, 16.24], [7.827, 1.572, 16.093], [1.77, 5.89, 15.689], [0.588, 7.526, 12.514], [4.835, 9.245, 17.508], [5.429, 9.292, 15.684], [9.456, 0.593, 18.428]]}, "structure_after_r2SCAN": {"cell_angstrom": [10.5, 10.5, 29.0], "elements": "O O O O Si O O Si Si Si O O Si O O O O Si Si O O O O O Si Si O Si O O O O O Si Si Si O Si Si Si Si O O O O O O Si O O O O O O O O O O Si Si Si O O Si O O Si O O O Si O O O Hf O O Hf O O O Hf O O Hf O Hf Hf O O O O Hf Hf Hf O O O Hf Hf O O O O O O O Hf Hf Hf Hf O O Hf Hf O O O O Hf O O Hf Hf O Hf O Hf O O O Hf O O O O O O Hf O O O O O O Sc O O O O O Sc O Ga O O Ga Ga Ga O O O Ga Ga", "tags": "01001011111001110110111010011010100000000111001001101010000100000110111021211212122221222112111221122222221111111222111112112112121212122222121111111111111111111111", "positions_angstrom": [[6.782, 2.084, 7.621], [8.495, 8.637, 10.901], [2.41, 1.189, 8.419], [6.141, 0.869, 5.382], [7.479, 7.02, 14.114], [6.708, 7.78, 6.65], [1.637, 6.206, 10.462], [10.319, 1.041, 11.639], [0.305, 5.473, 9.863], [7.026, 5.413, 11.627], [0.912, 8.588, 14.984], [4.824, 8.987, 5.503], [7.979, 6.825, 7.068], [3.653, 3.724, 12.934], [4.642, 6.226, 9.91], [8.981, 7.561, 13.734], [10.348, 5.186, 8.304], [2.342, 0.436, 9.867], [8.449, 7.338, 9.974], [9.706, 1.882, 8.024], [1.273, 1.059, 10.908], [5.791, 4.461, 11.76], [9.684, 6.456, 10.457], [5.014, 4.557, 7.819], [5.22, 0.554, 11.145], [10.426, 5.354, 6.688], [1.465, 5.712, 6.236], [9.76, 3.935, 12.127], [2.063, 9.366, 9.492], [2.702, 5.34, 8.514], [0.182, 4.157, 10.818], [10.083, 3.88, 6.132], [5.186, 1.881, 12.096], [9.359, 0.531, 8.858], [7.016, 2.098, 6.009], [4.957, 0.007, 6.11], [5.346, 5.989, 5.56], [6.513, 0.741, 8.479], [1.21, 9.049, 8.142], [5.143, 7.518, 6.17], [9.977, 2.309, 6.478], [7.146, 6.392, 10.322], [9.93, 5.633, 15.858], [9.95, 4.8, 13.542], [9.336, 6.486, 6.193], [7.905, 10.429, 8.497], [3.722, 0.474, 10.597], [2.366, 6.455, 7.387], [0.948, 1.643, 6.143], [5.635, 9.568, 11.565], [6.14, 1.139, 9.954], [7.331, 5.355, 7.258], [6.675, 6.674, 12.696], [8.602, 1.874, 5.669], [4.002, 3.622, 10.187], [1.222, 7.476, 7.932], [6.362, 3.542, 5.609], [3.753, 7.246, 7.033], [2.174, 0.802, 6.823], [1.982, 6.844, 11.895], [5.979, 4.816, 6.538], [10.334, 9.829, 8.417], [5.356, 10.391, 7.708], [4.13, 4.898, 9.135], [1.809, 9.721, 6.795], [7.615, 5.519, 14.751], [4.608, 3.363, 11.708], [3.577, 0.885, 6.002], [9.29, 0.942, 10.402], [1.916, 5.766, 13.144], [8.99, 4.658, 14.93], [8.545, 7.534, 8.388], [8.245, 5.826, 21.698], [1.188, 5.326, 18.14], [2.993, 6.945, 21.994], [3.056, 7.185, 19.895], [8.263, 4.422, 11.774], [9.995, 1.693, 21.996], [10.089, 7.533, 19.628], [8.243, 8.352, 21.506], [6.25, 4.364, 19.299], [4.743, 4.361, 23.094], [4.735, 3.104, 21.511], [6.494, 8.317, 23.457], [2.993, 1.696, 21.996], [8.501, 10.114, 18.436], [6.496, 6.943, 21.989], [4.743, 9.61, 23.092], [2.996, 5.511, 23.524], [9.834, 1.927, 19.772], [9.874, 4.483, 19.592], [1.24, 8.351, 21.508], [8.145, 8.465, 19.415], [2.515, 9.088, 15.919], [4.687, 3.039, 19.438], [6.497, 5.509, 23.518], [1.242, 3.102, 21.513], [6.381, 9.594, 19.712], [0.538, 6.768, 14.403], [6.495, 1.694, 21.994], [9.994, 3.066, 23.466], [2.991, 8.318, 23.464], [6.494, 0.258, 23.521], [2.995, 0.26, 23.522], [4.743, 0.579, 21.702], [8.243, 3.101, 21.51], [7.848, 2.05, 17.768], [6.603, 5.93, 18.098], [6.442, 0.519, 18.226], [1.29, 3.674, 19.4], [4.744, 8.39, 19.252], [8.17, 4.665, 17.732], [3.354, 7.633, 11.984], [1.244, 9.607, 23.093], [8.244, 9.606, 23.091], [9.995, 0.256, 23.523], [1.521, 3.07, 14.963], [3.256, 9.739, 19.376], [4.814, 6.777, 17.806], [8.183, 3.302, 19.322], [2.272, 7.912, 17.537], [8.245, 0.577, 21.704], [2.83, 4.422, 14.56], [3.022, 5.819, 17.438], [9.993, 8.315, 23.46], [1.516, 8.452, 19.379], [3.284, 4.409, 19.033], [8.246, 4.36, 23.091], [6.522, 7.058, 19.817], [9.993, 5.509, 23.52], [9.972, 2.391, 12.478], [1.245, 4.358, 23.097], [2.869, 2.012, 19.938], [6.493, 3.069, 23.462], [2.389, 0.471, 16.539], [1.245, 0.575, 21.703], [1.246, 5.824, 21.704], [2.993, 3.068, 23.468], [9.996, 6.943, 21.991], [4.735, 8.354, 21.508], [6.522, 1.885, 19.894], [4.743, 5.828, 21.703], [1.348, 2.383, 17.92], [8.122, 7.236, 17.838], [3.936, 4.515, 16.212], [5.095, 7.659, 11.222], [10.0, 1.026, 16.462], [6.864, 0.417, 16.037], [8.639, 3.134, 15.122], [6.715, 7.978, 15.093], [0.928, 10.244, 18.743], [9.769, 5.864, 18.027], [4.145, 9.154, 14.908], [9.622, 8.683, 12.323], [4.617, 1.53, 18.109], [10.113, 10.357, 12.693], [2.718, 0.808, 18.45], [1.144, 1.835, 16.155], [8.282, 1.619, 16.009], [2.107, 6.16, 15.576], [0.692, 7.703, 12.438], [5.313, 9.388, 17.481], [5.77, 9.412, 15.652], [9.96, 0.743, 18.348]]}, "run_times": ["melt and quench of 2 cells with the learned potential PET-MAD, 64 runs (164 atoms): 2,055 to 5,384 s each on 4 vCPUs (AMD EPYC, Intel Xeon).", "r²SCAN relaxation, 128 runs (164 atoms): 103 to 858 s each on 16 vCPUs (AMD EPYC, Intel Xeon).", "HSE06 single point, 4 runs (164 atoms): 388 to 704 s each on 16 vCPUs (AMD EPYC, Intel Xeon)."]}